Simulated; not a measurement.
{"material": "amorphous SiO₂/largely crystalline HfO₂ with an oxide layer of 75% Nb and 25% Li", "family": "dipole layers between amorphous silica and largely crystalline hafnia", "design": {"dopant": "Li", "codopant": "Nb", "share": 75}, "added_cations_1e14_per_cm2": {"Li": 1.81, "Nb": 5.44}, "method": "Learned potentials made this structure. NEP89 quenched the two films, and PET-MAD relaxed them, and then, with every mass set to 25 u, melted the middle of the stack at 5000 K, held it at 3200 K for 4.5 ps, cooled it to 1400 K in 9 ps and then to 100 K, and relaxed it. r²SCAN at 500 eV (PAW, Γ point, dipole correction) then relaxed it for up to 12 steps, towards 0.12 eV/Å. Atoms tagged 0 stayed where the potentials put them, and those tagged 2 moved as one body. The undoped stacks' and crystalline oxides' values were calculated beforehand in the DFT code, with the same PAW files. A threshold shift is the vacuum step of a blank, which is the same stack with a layer of HfO₂, less this stack's.", "check_against_measurements": "This method missed its check: for six elements, differences between mean shifts were 0.32 V off, where 0.25 was allowed and predicting no change gives 0.44. That supports a large change's direction, and not its size. The other quantities are unchecked. No measured shift was compared for Li. No measured shift was compared for Nb.", "limits": "There is no silicon channel, gate metal or fixed charge, and the layer was put at the interface by hand. The potentials have no explicit long-range electrostatics. PET-MAD's energies favour large dipoles more than r²SCAN's do, so it probably exaggerates differences between layers. The slab's free faces can set its gap. The melt's height is fixed by an assumed volume for each oxide, which the added thickness mostly repeats.", "note": "This is one small glass. Its step scatters from glass to glass by 0.6 to 1.2 V, depending on the layer, so only the mean of many is a prediction. A state's shares are as the DFT code divides it among the atoms, and another division would give other shares.", "zero_of_the_shifts": "The blank only adds HfO₂ to HfO₂, which should shift nothing, yet its vacuum step lies 0.26 ± 0.05 V from that of the stack with no layer, for an unknown cause. So the zero of these shifts is unsure by about that much, and those from the blank were mostly more negative than the measured ones.", "threshold_shift_of_all_cells_V": {"mean": -0.38, "standard_error": 0.066, "cells": 128, "mean_from_the_stack_with_no_layer": -0.116}, "r2SCAN": {"vacuum_step_hafnia_less_silica_eV": -0.233, "slab_gap_eV": 2.941, "highest_filled_state_shares": {"O": 0.94, "Si": 0.0, "Hf": 0.06, "Li": 0.0, "Nb": 0.0}, "lowest_empty_state_shares": {"O": 0.33, "Si": 0.01, "Hf": 0.02, "Li": 0.0, "Nb": 0.64}, "threshold_shift_V": -1.351, "largest_force_left_eV_per_angstrom": 0.066, "dopants": {"Li": {"effective_coordination_number": 2.81, "oxygen_bond_angstrom": 2.003, "share_of_its_oxygens_on_Si": 0.5, "share_of_its_oxygens_on_Hf": 0.33}, "Nb": {"effective_coordination_number": 4.54, "oxygen_bond_angstrom": 1.909, "share_of_its_oxygens_on_Si": 0.23, "share_of_its_oxygens_on_Hf": 0.58}}, "Si_O_Si_bridges": 44, "oxygens_on_one_Si": 8, "O_O_bonds": 0}, "structure_from_the_learned_potentials": {"cell_angstrom": [10.5, 10.5, 29.0], "elements": "O O Si O O O O Si O O O Si O O O Si O Si Si O O O O O O O Si O Si Si O O O Si O O Si O Si O Si O O O O Si O O Si O Si O O O O Si O O Si O O Si Si O O Si Si O Si Si O O O Hf O Hf O Hf Hf Hf Hf Hf O O O O O Hf O O O O O O O Hf O Hf O Hf O Hf O O Hf O Hf O Hf O O O Hf O O O O Hf O O O O O Hf O Hf Hf O O O Hf O Hf O O O O Hf O Hf O O O O Li Nb Nb O Nb O O O O Nb O O Nb Nb O O O O O O Li O O O", "tags": "011101100111100111110100110110010101000001100110000011000111101100001101111222121222221211121211222122211122121111222122121211211211111122222121111111111111111111111111", "positions_angstrom": [[8.967, 6.445, 8.178], [4.101, 3.383, 16.35], [2.67, 4.719, 12.056], [5.092, 6.904, 9.594], [9.405, 0.626, 8.064], [0.27, 2.139, 16.798], [9.358, 5.06, 10.376], [9.169, 3.607, 6.309], [5.308, 5.463, 5.35], [1.866, 4.252, 18.246], [8.259, 0.274, 10.453], [6.093, 7.778, 10.489], [1.93, 5.896, 12.94], [7.286, 8.563, 7.942], [1.901, 3.538, 7.591], [0.46, 1.378, 11.716], [5.934, 1.458, 10.964], [2.105, 4.426, 9.011], [9.556, 10.461, 9.516], [2.708, 9.423, 9.639], [4.008, 9.13, 7.431], [3.725, 4.641, 9.043], [6.119, 5.39, 7.783], [0.86, 5.498, 8.852], [3.56, 7.907, 11.708], [5.837, 9.343, 10.293], [3.455, 10.267, 8.426], [8.396, 4.21, 12.736], [2.804, 9.274, 11.279], [6.698, 5.622, 6.231], [3.082, 10.198, 5.269], [0.33, 0.629, 10.267], [2.336, 0.606, 7.602], [7.512, 1.533, 11.139], [7.866, 4.524, 5.884], [8.028, 2.893, 10.442], [9.377, 0.523, 6.437], [7.292, 7.122, 5.876], [1.704, 3.716, 5.988], [3.676, 7.601, 5.135], [1.979, 0.696, 6.008], [10.127, 0.538, 12.803], [6.011, 7.228, 12.039], [3.804, 6.419, 7.315], [4.608, 0.813, 8.949], [2.865, 2.004, 13.442], [7.696, 1.658, 12.727], [8.884, 2.026, 5.985], [8.414, 7.812, 8.852], [9.402, 3.874, 7.894], [4.685, 5.792, 8.506], [0.396, 0.261, 5.86], [1.999, 4.142, 10.663], [1.463, 9.278, 12.172], [2.661, 4.949, 5.426], [9.754, 5.168, 8.799], [0.123, 4.007, 5.627], [0.396, 6.882, 19.717], [7.878, 2.947, 13.708], [7.308, 3.18, 16.699], [7.662, 7.436, 10.246], [7.172, 8.71, 6.308], [9.062, 3.787, 11.312], [1.997, 1.489, 12.171], [8.358, 9.813, 5.939], [4.127, 9.036, 5.814], [3.829, 6.07, 5.732], [2.122, 2.226, 5.432], [4.476, 6.785, 12.408], [5.055, 0.26, 10.445], [5.762, 9.239, 5.642], [9.605, 8.845, 9.265], [7.117, 7.041, 19.897], [3.805, 3.091, 18.554], [7.179, 4.54, 20.214], [3.76, 9.429, 22.33], [0.259, 5.548, 23.81], [2.007, 1.592, 23.433], [5.515, 0.573, 19.769], [7.256, 4.185, 22.34], [5.494, 5.903, 19.656], [2.009, 6.845, 23.438], [8.999, 5.595, 21.858], [7.261, 7.993, 23.865], [8.996, 0.344, 21.847], [0.258, 7.99, 23.86], [5.427, 9.721, 18.262], [0.258, 4.182, 22.335], [7.338, 9.654, 20.133], [5.529, 7.257, 17.825], [2.052, 1.79, 14.814], [5.511, 8.314, 22.049], [9.285, 8.314, 13.24], [2.007, 5.594, 21.854], [0.324, 4.349, 20.249], [3.77, 8.57, 18.265], [7.256, 2.74, 23.862], [7.258, 9.431, 22.33], [9.005, 3.068, 22.046], [9.054, 6.064, 19.643], [9.007, 8.315, 22.046], [0.257, 9.43, 22.331], [7.253, 0.298, 23.804], [8.922, 2.494, 14.808], [7.342, 8.463, 18.286], [0.23, 9.841, 20.212], [9.004, 1.594, 23.432], [5.506, 3.068, 22.048], [1.998, 0.4, 19.729], [5.51, 5.597, 21.856], [3.661, 9.604, 20.138], [7.021, 8.419, 16.181], [7.257, 3.166, 18.766], [3.73, 1.662, 20.043], [3.76, 0.295, 23.803], [2.01, 3.065, 22.043], [0.258, 2.738, 23.855], [8.846, 1.152, 16.317], [5.505, 0.345, 21.844], [3.759, 7.989, 23.86], [6.867, 0.729, 15.645], [2.009, 8.315, 22.046], [2.324, 1.72, 18.036], [5.51, 6.844, 23.443], [9.162, 4.391, 18.398], [1.705, 0.629, 16.436], [5.506, 1.591, 23.433], [6.4, 3.399, 14.252], [3.813, 4.433, 20.147], [0.25, 0.297, 23.803], [8.997, 0.427, 19.71], [0.325, 1.79, 19.761], [1.897, 5.694, 19.79], [6.242, 5.782, 15.582], [4.352, 1.372, 13.672], [5.544, 2.037, 18.347], [7.255, 5.548, 23.82], [9.007, 6.845, 23.442], [3.755, 2.737, 23.862], [3.758, 4.181, 22.337], [2.005, 0.342, 21.85], [3.761, 0.177, 16.148], [3.758, 5.547, 23.812], [2.051, 9.682, 17.976], [8.155, 7.074, 12.324], [0.179, 3.186, 18.507], [5.839, 3.981, 15.985], [8.795, 7.189, 18.073], [0.096, 9.394, 13.665], [5.586, 4.549, 18.14], [3.568, 7.676, 16.269], [3.901, 10.46, 11.529], [1.785, 5.448, 15.717], [5.183, 0.28, 15.001], [10.353, 2.876, 11.619], [2.983, 3.588, 13.172], [2.374, 6.734, 14.714], [5.522, 7.504, 15.783], [10.376, 10.395, 15.468], [1.28, 8.233, 14.73], [3.561, 6.919, 19.424], [8.886, 1.973, 18.251], [4.313, 6.668, 14.022], [7.278, 1.672, 20.128], [2.189, 3.609, 15.774], [8.588, 10.096, 17.855], [4.133, 5.368, 11.72], [5.255, 9.042, 14.426]]}, "structure_after_r2SCAN": {"cell_angstrom": [10.5, 10.5, 29.0], "elements": "O O Si O O O O Si O O O Si O O O Si O Si Si O O O O O O O Si O Si Si O O O Si O O Si O Si O Si O O O O Si O O Si O Si O O O O Si O O Si O O Si Si O O Si Si O Si Si O O O Hf O Hf O Hf Hf Hf Hf Hf O O O O O Hf O O O O O O O Hf O Hf O Hf O Hf O O Hf O Hf O Hf O O O Hf O O O O Hf O O O O O Hf O Hf Hf O O O Hf O Hf O O O O Hf O Hf O O O O Li Nb Nb O Nb O O O O Nb O O Nb Nb O O O O O O Li O O O", "tags": "011101100111100111110100110110010101000001100110000011000111101100001101111222121222221211121211222122211122121111222122121211211211111122222121111111111111111111111111", "positions_angstrom": [[8.967, 6.445, 8.178], [3.948, 3.276, 16.26], [2.636, 4.676, 12.027], [5.076, 6.92, 9.572], [9.405, 0.626, 8.064], [0.147, 2.027, 16.738], [9.334, 5.043, 10.365], [9.169, 3.607, 6.309], [5.308, 5.463, 5.35], [1.691, 4.133, 18.152], [8.239, 0.246, 10.434], [6.076, 7.775, 10.483], [1.863, 5.856, 12.858], [7.286, 8.563, 7.942], [1.901, 3.538, 7.591], [0.464, 1.383, 11.676], [5.914, 1.454, 10.959], [2.102, 4.416, 9.006], [9.546, 10.452, 9.511], [2.693, 9.422, 9.618], [4.008, 9.13, 7.431], [3.721, 4.642, 9.027], [6.119, 5.39, 7.783], [0.86, 5.498, 8.852], [3.498, 7.859, 11.659], [5.843, 9.339, 10.284], [3.455, 10.267, 8.426], [8.365, 4.162, 12.715], [2.771, 9.25, 11.256], [6.698, 5.622, 6.231], [3.082, 10.198, 5.269], [0.321, 0.63, 10.233], [2.336, 0.606, 7.602], [7.494, 1.507, 11.118], [7.866, 4.524, 5.884], [8.019, 2.861, 10.414], [9.377, 0.523, 6.437], [7.292, 7.122, 5.876], [1.704, 3.716, 5.988], [3.676, 7.601, 5.135], [1.979, 0.696, 6.008], [10.132, 0.57, 12.776], [5.955, 7.204, 12.022], [3.804, 6.419, 7.315], [4.608, 0.813, 8.949], [2.817, 1.973, 13.409], [7.685, 1.615, 12.7], [8.884, 2.026, 5.985], [8.414, 7.812, 8.852], [9.402, 3.874, 7.894], [4.685, 5.792, 8.506], [0.396, 0.261, 5.86], [1.99, 4.084, 10.629], [1.428, 9.277, 12.127], [2.661, 4.949, 5.426], [9.754, 5.168, 8.799], [0.123, 4.007, 5.627], [0.217, 6.753, 19.647], [7.81, 2.911, 13.683], [7.123, 3.032, 16.632], [7.645, 7.429, 10.238], [7.172, 8.71, 6.308], [9.042, 3.76, 11.293], [2.013, 1.488, 12.083], [8.358, 9.813, 5.939], [4.127, 9.036, 5.814], [3.829, 6.07, 5.732], [2.122, 2.226, 5.432], [4.412, 6.745, 12.368], [5.044, 0.246, 10.448], [5.762, 9.239, 5.642], [9.61, 8.836, 9.256], [6.937, 6.93, 19.828], [3.641, 2.97, 18.486], [7.005, 4.427, 20.126], [3.582, 9.308, 22.245], [0.08, 5.426, 23.725], [1.829, 1.471, 23.348], [5.345, 0.454, 19.692], [7.078, 4.064, 22.255], [5.323, 5.786, 19.58], [1.83, 6.723, 23.353], [8.82, 5.474, 21.774], [7.082, 7.872, 23.78], [8.818, 0.223, 21.762], [0.08, 7.869, 23.776], [5.257, 9.605, 18.181], [0.08, 4.06, 22.25], [7.174, 9.538, 20.045], [5.363, 7.142, 17.746], [1.944, 1.701, 14.731], [5.333, 8.193, 21.964], [9.174, 8.364, 13.118], [1.829, 5.473, 21.77], [0.147, 4.227, 20.161], [3.608, 8.457, 18.196], [7.077, 2.619, 23.778], [7.079, 9.31, 22.245], [8.826, 2.947, 21.962], [8.873, 5.941, 19.567], [8.829, 8.193, 21.961], [0.079, 9.309, 22.247], [7.074, 0.177, 23.72], [8.826, 2.457, 14.807], [7.187, 8.347, 18.217], [0.063, 9.732, 20.118], [8.826, 1.473, 23.348], [5.328, 2.947, 21.964], [1.832, 0.28, 19.645], [5.331, 5.476, 21.772], [3.491, 9.485, 20.052], [6.862, 8.344, 16.111], [7.079, 3.041, 18.692], [3.56, 1.554, 19.982], [3.581, 0.174, 23.718], [1.831, 2.944, 21.959], [0.08, 2.617, 23.771], [8.717, 1.058, 16.256], [5.327, 0.224, 21.76], [3.58, 7.868, 23.776], [6.777, 0.61, 15.546], [1.83, 8.194, 21.961], [2.205, 1.587, 17.949], [5.331, 6.723, 23.358], [8.983, 4.281, 18.31], [1.59, 0.529, 16.357], [5.328, 1.47, 23.348], [6.316, 3.347, 14.178], [3.64, 4.321, 20.062], [0.072, 0.176, 23.718], [8.836, 0.309, 19.634], [0.176, 1.68, 19.675], [1.726, 5.58, 19.706], [6.11, 5.687, 15.534], [4.296, 1.333, 13.64], [5.369, 1.915, 18.28], [7.077, 5.427, 23.736], [8.829, 6.724, 23.357], [3.577, 2.616, 23.778], [3.58, 4.06, 22.252], [1.827, 0.221, 21.765], [3.642, 0.064, 16.063], [3.58, 5.426, 23.727], [1.9, 9.569, 17.883], [8.07, 7.076, 12.326], [-0.003, 3.086, 18.441], [5.684, 3.879, 15.912], [8.627, 7.066, 17.992], [0.013, 9.385, 13.598], [5.42, 4.438, 18.048], [3.422, 7.579, 16.186], [3.9, 10.403, 11.524], [1.614, 5.396, 15.62], [5.08, 0.169, 14.932], [10.354, 2.879, 11.578], [2.937, 3.564, 13.166], [2.256, 6.684, 14.657], [5.383, 7.401, 15.718], [10.247, 10.317, 15.395], [1.182, 8.2, 14.636], [3.383, 6.799, 19.335], [8.734, 1.872, 18.186], [4.209, 6.584, 13.971], [7.11, 1.557, 20.047], [1.996, 3.546, 15.766], [8.439, 9.984, 17.78], [4.1, 5.321, 11.678], [5.122, 8.943, 14.328]]}, "run_times": ["melt and quench of 2 cells with the learned potential PET-MAD, 64 runs (168 atoms): 2,368 to 6,025 s each on 4 vCPUs (AMD EPYC, Intel Xeon).", "r²SCAN relaxation, 128 runs (168 atoms): 86 to 1,017 s each on 16 vCPUs (AMD EPYC, Intel Xeon).", "HSE06 single point, 4 runs (168 atoms): 381 to 480 s each on 16 vCPUs (AMD EPYC)."]}